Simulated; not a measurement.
{"formula": "MgAg2Cd", "space_group": "Fm-3m", "property": "electron–phonon coupling and superconductivity", "method": {"name": "Harmonic phonons and their coupling to the electrons by linear response in r²SCAN, without spin–orbit coupling, and then the isotropic Eliashberg equations, with an assumed μ* of 0.13, the conventional value (arXiv:cond-mat/9604124), which we take at the phonons' root mean square energy", "program": "dft", "known_error": "In our tests on 39 superconductors it gave 0.3 to 5.5 times the measured transition temperature, and typically 1.3 times, on 20 its λ was typically 1.5 times the value inferred from experiment, and a few metals that hardly superconduct, or don't, got transitions of up to 12 K."}, "notes": ["The mesh of phonons stands for a supercell 12 Å wide. The electrons' smearing of 0.4 eV, with which the phonons were calculated, can hide a weak charge-density wave. For the sums over the Fermi surface, the phonons and their coupling were interpolated onto a much denser mesh.", "A transition temperature of zero means that none was found down to 0.1 K."], "caution": "The crystal's structure or ground state is in some doubt; see the notes after the results.", "values": {"electron_phonon_coupling_lambda": 0.29, "lambda_by_the_element_that_moves": {"Mg": 0.05, "Ag": 0.17, "Cd": 0.07}, "three_lowest_branches_share_of_lambda_percent": 47, "most_strongly_coupled_share_of_the_zone_that_gives_half_of_lambda_percent": 45, "superconducting_temperature_K": 0.0, "superconducting_temperature_at_other_mu_star_K": {"0.10": 0, "0.16": 0}, "superconducting_temperature_anisotropic_K": 0.0, "sommerfeld_coefficient_with_phonon_enhancement_mJ_per_K2_per_mol_of_formula_units": 3.1, "states_of_both_spins_at_fermi_level_per_eV_per_atom": 0.26, "plasma_energy_eV": 8.7, "root_mean_square_fermi_speed_1e6_m_per_s": 1.44, "coupling_weighted_logarithmic_mean_phonon_energy_meV": 9.3, "coupling_weighted_root_mean_square_phonon_energy_meV": 14, "lambda_times_mean_square_phonon_energy_meV2": 56, "phonon_energy_below_which_half_of_lambda_lies_meV": 9.4, "highest_phonon_energy_meV": 27}, "structure": {"cell": {"a": 6.64}, "sites": [["Mg", "4a", 0, 0, 0], ["Ag", "8c", 0.25, 0.25, 0.25], ["Cd", "4b", 0.5, 0.5, 0.5]], "relaxed_in": "r²SCAN", "starting_structure": "a measured one from the Crystallography Open Database"}, "ground_state": {"method": "r²SCAN", "program": "dft", "energy_above_hull_meV_per_atom": 0, "magnetic_order": "none"}, "notes_on_the_results": {"notes": ["With an eighth of the points on the mesh for the Fermi surface, λ comes out within 1%. The full mesh's density of states is within 3% of the converged one. The phonons' own mesh wasn't refined. At q = (0.5, 0.5, 0.5) in the reciprocal axes of the cell that is given, where a distortion would double the primitive cell, the phonons are merely interpolated, so an instability there could be missed.", "The remaining notes are on the crystal's structure and ground state.", "Learned potentials relaxed some other structures of this formula and put them higher, and DFT didn't calculate them, so one may still be lower."]}, "run_times": {"this_property": ["r²SCAN single point (4 atoms, 5×5×5 k-mesh): 6 s on 4 vCPUs (Intel Xeon).", "r²SCAN relaxation, 2 runs (4 atoms): 8 s (8×8×8 k-mesh, 3 steps) and 13 s (14×14×14 k-mesh, 2 steps) on 4 vCPUs (Intel Xeon).", "r²SCAN DFPT electron–phonon coupling with its ground state, Boltzmann resistivity and Eliashberg equations (4 atoms, 432 k-points, 16-point q-mesh, 16,000-point fine k- and q-mesh): 20 min on 16 vCPUs (Intel Xeon).", "Together these used 5.4 vCPU-hours."]}}